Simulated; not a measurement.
{"formula": "SrCaZn2", "space_group": "Fm-3m", "property": "optical response and colour of a metal", "method": {"name": "r²SCAN", "program": "dft", "known_error": "In our tests on 21 metals, its reflectance near 633 nm missed the measured one by 4 percentage points in the median, but by 19 to 28 in copper, TiN and AuAl₂, and in an earlier test by 38 in VN."}, "notes": ["The spectrum is that of independent particles, without local fields or spin–orbit coupling. The free electrons' damping isn't calculated, but taken as 0.1 eV. The transitions between bands are smeared by 0.1 eV, and their lifetimes, which would smooth peaks and dips, are left out.", "A reflectance is a flat surface's at normal incidence, and the colour is that of its mirror reflection in daylight. They and ε are means over polarisations. The film is free-standing and has that mean ε, and the sunlight is AM1.5G. The sphere is far smaller than the wavelength, and a value for a range is a mean over photon energy. The dip is the lowest clear local minimum from 390 to 750 nm, and its place is only rough.", "The lowest plasmon is taken as the first energy at which ε₁ rises through zero with an ε₂ under 2, or under 5 if that zero is sharp. The strongest peak of energy loss can lie far higher. Over 8 eV ε₁ often grazes zero, so the plasmon can be many eV wide, and another zero could have counted. Its energy hasn't been tested against measurement."], "caution": "The crystal's structure or ground state is in some doubt; see the notes after the results.", "structure": {"cell": {"a": 7.55}, "sites": [["Sr", "4a", 0, 0, 0], ["Ca", "4b", 0.5, 0.5, 0.5], ["Zn", "8c", 0.25, 0.25, 0.25]], "relaxed_in": "r²SCAN", "starting_structure": "a calculated one from the Alexandria database"}, "values": {"unscreened_plasma_energy_of_free_electrons_eV": 5.2, "lowest_plasmon_eV": 9.42, "interband_onset_eV": null, "reflectance_percent": {"450 nm": 60, "550 nm": 61, "633 nm": 57, "650 nm": 55}, "permittivity_at_633_nm": {"ε1": -5.7, "ε2": 13}, "dip_in_reflectance": {"wavelength_nm": 700, "reflectance_percent": 52}, "interband_ε2": {"0.5 eV": 80, "0.75 eV": 26, "1 eV": 12, "1.25 eV": 7.5, "1.5 eV": 6.4, "2 eV": 12, "3 eV": 4.4, "5 eV": 4.0}, "plasmonic_quality_−ε1/ε2_at_633_nm": 0.44, "colour_CIELAB": {"L*": 82, "a*": -2, "b*": 0, "C*": 2}, "sunlight_absorbed_by_an_opaque_piece_percent": 31, "daylight_through_a_10_nm_film_percent": 37, "absorption_of_a_small_sphere_in_water_um2_per_um3": {"400 to 700 nm": 35, "700 to 1350 nm": 8.2}, "mean_interband_ε2_from_800_to_2500_nm": 21}, "ground_state": {"method": "r²SCAN", "program": "dft", "energy_above_hull_meV_per_atom": 57, "magnetic_order": "none"}, "notes_on_the_results": {"notes": ["With the transitions between bands, the lowest plasmon lies at 9.42 eV, where the mean ε₁ rises through zero and ε₂, with the free electrons' part, is 0.57.", "Up to 8 eV, the mean ε₂ of the transitions between bands has local peaks of 13 at 2.0 eV, 5.8 at 4.8 eV and 2.2 at 6.8 eV. It is already over 1 at 0.3 eV, the lowest energy that is looked at, so no onset is given. A clear window, in which it stays under 1 just above the plasmon, is looked for only where the plasmon lies under 5 eV.", "Between 0.5 and 5 eV, a small sphere of it in water absorbs with its most prominent peak at 3.20 eV, where its cross-section for each volume is 90 μm² per μm³ and ε is −3.0 + 3.7i. By 5 eV that cross-section has risen further, to 131. The sphere's plasmon needs ε₁ near −3.5 and a small ε₂.", "The remaining notes are on the crystal's structure and ground state.", "Another structure of this formula, one from the Materials Project in space group Pmc2_1, lies 37 meV per atom below the crystal."]}, "run_times": {"this_property": ["r²SCAN single point with independent-particle optics (4 atoms, 8×8×8 k-mesh, 64 bands, k·p interpolation between the k-points): 27 s on 4 vCPUs (Intel Xeon)."]}}